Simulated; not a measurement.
{"series": "Ions by the loss of X from Zn(NH2)X, in the gas", "what_changes": "the ligand X", "about": "These values are gathered from the members' own records, and the series may have further members that aren't given here. A pair of members is compared in the methods that have both. The methods disagree on it if two put it in opposite orders, each by more than any stated margin, and it's otherwise too close to tell if one is within that margin. Signs are counted likewise. A percentage is null where the mean size is within the margin. Agreement between methods doesn't show that they're right.", "quantities": [{"quantity": "the threshold at 0 K of dissociative attachment, with the electron on what is lost, in eV", "methods_and_checks": ["A threshold is the least energy that an electron has to bring for the parts at rest, with no barrier or resonance calculated, and a negative one means that the step gives out energy. Single points in PySCF, in a triple-zeta basis with diffuse functions (quadruple zeta for CCSD(T)), on ωB97X-D3(BJ) structures, with a shared spin–orbit shift and, unless the value is vertical, zero-point energy. A member may never have been made. Each ion has the lowest form that any start reached. Other isomers weren't searched for, and may lie lower. Thresholds of attachment aren't checked against measurements."], "members": [{"member": "e⁻ + ZnH(NH2) → Zn(NH2) + H⁻ (X = H)", "ωB97M-V": 2.76, "PBE0-D3(BJ)": 2.75, "r²SCAN-D4": 2.72, "B2GP-PLYP-D3(BJ)": 2.88, "CCSD(T)": 2.8}, {"member": "e⁻ + ZnEt(NH2) → Zn(NH2) + C2H5⁻ (X = Et)", "ωB97M-V": 3.24, "PBE0-D3(BJ)": 3.23, "r²SCAN-D4": 3.17, "B2GP-PLYP-D3(BJ)": 3.26, "CCSD(T)": 3.36}, {"member": "e⁻ + ZnF(NH2) → Zn(NH2) + F⁻ (X = F)", "ωB97M-V": 2.07, "PBE0-D3(BJ)": 2.01, "r²SCAN-D4": 2.05, "B2GP-PLYP-D3(BJ)": 2.01, "CCSD(T)": 2.17}, {"member": "e⁻ + ZnCl(NH2) → Zn(NH2) + Cl⁻ (X = Cl)", "ωB97M-V": 1.04, "PBE0-D3(BJ)": 1.01, "r²SCAN-D4": 0.98, "B2GP-PLYP-D3(BJ)": 1.02, "CCSD(T)": 1.16}, {"member": "e⁻ + Zn(NH2)2 → Zn(NH2) + NH2⁻ (X = NH2, amido)", "ωB97M-V": 2.98, "PBE0-D3(BJ)": 2.95, "r²SCAN-D4": 2.91, "B2GP-PLYP-D3(BJ)": 2.95, "CCSD(T)": 3.06}], "agreement": {"margin": 0.05, "all methods": {"on_each_member's_sign": {"agree": 5, "disagree": 0}, "on_each_pair's_order": {"agree": 10, "disagree": 0}}, "PBE0-D3(BJ) against ωB97M-V": {"on_each_member's_sign": {"agree": 5, "disagree": 0}, "on_each_pair's_order": {"agree": 10, "disagree": 0}, "mean_difference": -0.028, "mean_absolute_difference_as_percent_of_the_mean_size": 1.2, "mean_absolute_difference_in_changes_between_members_as_percent_of_their_mean_size": 2.3}, "r²SCAN-D4 against ωB97M-V": {"on_each_member's_sign": {"agree": 5, "disagree": 0}, "on_each_pair's_order": {"agree": 10, "disagree": 0}, "mean_difference": -0.052, "mean_absolute_difference_as_percent_of_the_mean_size": 2.2, "mean_absolute_difference_in_changes_between_members_as_percent_of_their_mean_size": 2.4}, "B2GP-PLYP-D3(BJ) against ωB97M-V": {"on_each_member's_sign": {"agree": 5, "disagree": 0}, "on_each_pair's_order": {"agree": 10, "disagree": 0}, "mean_difference": 0.006, "mean_absolute_difference_as_percent_of_the_mean_size": 2.1, "mean_absolute_difference_in_changes_between_members_as_percent_of_their_mean_size": 7.7}, "CCSD(T) against ωB97M-V": {"on_each_member's_sign": {"agree": 5, "disagree": 0}, "on_each_pair's_order": {"agree": 10, "disagree": 0}, "mean_difference": 0.092, "mean_absolute_difference_as_percent_of_the_mean_size": 3.8, "mean_absolute_difference_in_changes_between_members_as_percent_of_their_mean_size": 3.8}}}, {"quantity": "the threshold at 0 K of dissociative ionisation, in eV", "methods_and_checks": ["A threshold is the least energy that an electron has to bring for the parts at rest, with no barrier or resonance calculated, and a negative one means that the step gives out energy. Single points in PySCF, in a triple-zeta basis with diffuse functions (quadruple zeta for CCSD(T)), on ωB97X-D3(BJ) structures, with a shared spin–orbit shift and, unless the value is vertical, zero-point energy. A member may never have been made. Each ion has the lowest form that any start reached. Other isomers weren't searched for, and may lie lower. The check that follows covers only the members that are marked as within it. On 16 measured thresholds of dissociative ionisation (of halomethanes, three hydrides and three carbonyls), ωB97M-V is off by a mean of 0.25 eV (2.1%), which passes the limit of 3% that was set beforehand, as do its trends."], "members": [{"member": "e⁻ + ZnH(NH2) → Zn(NH2)⁺ + H + 2 e⁻ (X = H)", "ωB97M-V": 11.49, "PBE0-D3(BJ)": 11.34, "r²SCAN-D4": 11.54, "B2GP-PLYP-D3(BJ)": 11.34, "CCSD(T)": 11.44}, {"member": "e⁻ + ZnEt(NH2) → Zn(NH2)⁺ + C2H5 + 2 e⁻ (X = Et)", "ωB97M-V": 10.96, "PBE0-D3(BJ)": 10.86, "r²SCAN-D4": 10.88, "B2GP-PLYP-D3(BJ)": 10.88, "CCSD(T)": 11.06}, {"member": "e⁻ + ZnF(NH2) → Zn(NH2)⁺ + F + 2 e⁻ (X = F)", "ωB97M-V": 13.37, "PBE0-D3(BJ)": 13.24, "r²SCAN-D4": 13.49, "B2GP-PLYP-D3(BJ)": 13.32, "CCSD(T)": 13.44}, {"member": "e⁻ + ZnCl(NH2) → Zn(NH2)⁺ + Cl + 2 e⁻ (X = Cl)", "ωB97M-V": 12.59, "PBE0-D3(BJ)": 12.54, "r²SCAN-D4": 12.7, "B2GP-PLYP-D3(BJ)": 12.48, "CCSD(T)": 12.61}, {"member": "e⁻ + Zn(NH2)2 → Zn(NH2)⁺ + NH2 + 2 e⁻ (X = NH2, amido)", "ωB97M-V": 11.62, "PBE0-D3(BJ)": 11.51, "r²SCAN-D4": 11.59, "B2GP-PLYP-D3(BJ)": 11.55, "CCSD(T)": 11.7}], "agreement": {"margin": 0.05, "all methods": {"on_each_member's_sign": {"agree": 5, "disagree": 0}, "on_each_pair's_order": {"agree": 9, "disagree": 0, "too_close_to_tell": 1}}, "PBE0-D3(BJ) against ωB97M-V": {"on_each_member's_sign": {"agree": 5, "disagree": 0}, "on_each_pair's_order": {"agree": 10, "disagree": 0}, "mean_difference": -0.108, "mean_absolute_difference_as_percent_of_the_mean_size": 0.9, "mean_absolute_difference_in_changes_between_members_as_percent_of_their_mean_size": 3.9}, "r²SCAN-D4 against ωB97M-V": {"on_each_member's_sign": {"agree": 5, "disagree": 0}, "on_each_pair's_order": {"agree": 9, "disagree": 0, "too_close_to_tell": 1}, "mean_difference": 0.034, "mean_absolute_difference_as_percent_of_the_mean_size": 0.6, "mean_absolute_difference_in_changes_between_members_as_percent_of_their_mean_size": 9.1}, "B2GP-PLYP-D3(BJ) against ωB97M-V": {"on_each_member's_sign": {"agree": 5, "disagree": 0}, "on_each_pair's_order": {"agree": 10, "disagree": 0}, "mean_difference": -0.092, "mean_absolute_difference_as_percent_of_the_mean_size": 0.8, "mean_absolute_difference_in_changes_between_members_as_percent_of_their_mean_size": 4.1}, "CCSD(T) against ωB97M-V": {"on_each_member's_sign": {"agree": 5, "disagree": 0}, "on_each_pair's_order": {"agree": 10, "disagree": 0}, "mean_difference": 0.044, "mean_absolute_difference_as_percent_of_the_mean_size": 0.5, "mean_absolute_difference_in_changes_between_members_as_percent_of_their_mean_size": 6.1}}}, {"quantity": "the threshold at 0 K of dissociative attachment, with the electron on what remains, in eV", "methods_and_checks": ["A threshold is the least energy that an electron has to bring for the parts at rest, with no barrier or resonance calculated, and a negative one means that the step gives out energy. Single points in PySCF, in a triple-zeta basis with diffuse functions (quadruple zeta for CCSD(T)), on ωB97X-D3(BJ) structures, with a shared spin–orbit shift and, unless the value is vertical, zero-point energy. A member may never have been made. Each ion has the lowest form that any start reached. Other isomers weren't searched for, and may lie lower. Thresholds of attachment aren't checked against measurements."], "members": [{"member": "e⁻ + ZnH(NH2) → Zn(NH2)⁻ + H (X = H)", "ωB97M-V": 2.3, "PBE0-D3(BJ)": 2.2, "r²SCAN-D4": 2.28, "B2GP-PLYP-D3(BJ)": 2.22, "CCSD(T)": 2.27}, {"member": "e⁻ + ZnEt(NH2) → Zn(NH2)⁻ + C2H5 (X = Et)", "ωB97M-V": 1.78, "PBE0-D3(BJ)": 1.71, "r²SCAN-D4": 1.61, "B2GP-PLYP-D3(BJ)": 1.76, "CCSD(T)": 1.89}, {"member": "e⁻ + ZnF(NH2) → Zn(NH2)⁻ + F (X = F)", "ωB97M-V": 4.19, "PBE0-D3(BJ)": 4.1, "r²SCAN-D4": 4.22, "B2GP-PLYP-D3(BJ)": 4.2, "CCSD(T)": 4.27}, {"member": "e⁻ + ZnCl(NH2) → Zn(NH2)⁻ + Cl (X = Cl)", "ωB97M-V": 3.41, "PBE0-D3(BJ)": 3.4, "r²SCAN-D4": 3.43, "B2GP-PLYP-D3(BJ)": 3.36, "CCSD(T)": 3.44}, {"member": "e⁻ + Zn(NH2)2 → Zn(NH2)⁻ + NH2 (X = NH2, amido)", "ωB97M-V": 2.44, "PBE0-D3(BJ)": 2.36, "r²SCAN-D4": 2.32, "B2GP-PLYP-D3(BJ)": 2.43, "CCSD(T)": 2.53}], "agreement": {"margin": 0.05, "all methods": {"on_each_member's_sign": {"agree": 5, "disagree": 0}, "on_each_pair's_order": {"agree": 9, "disagree": 0, "too_close_to_tell": 1}}, "PBE0-D3(BJ) against ωB97M-V": {"on_each_member's_sign": {"agree": 5, "disagree": 0}, "on_each_pair's_order": {"agree": 10, "disagree": 0}, "mean_difference": -0.07, "mean_absolute_difference_as_percent_of_the_mean_size": 2.5, "mean_absolute_difference_in_changes_between_members_as_percent_of_their_mean_size": 3.4}, "r²SCAN-D4 against ωB97M-V": {"on_each_member's_sign": {"agree": 5, "disagree": 0}, "on_each_pair's_order": {"agree": 9, "disagree": 0, "too_close_to_tell": 1}, "mean_difference": -0.052, "mean_absolute_difference_as_percent_of_the_mean_size": 2.5, "mean_absolute_difference_in_changes_between_members_as_percent_of_their_mean_size": 9.1}, "B2GP-PLYP-D3(BJ) against ωB97M-V": {"on_each_member's_sign": {"agree": 5, "disagree": 0}, "on_each_pair's_order": {"agree": 10, "disagree": 0}, "mean_difference": -0.03, "mean_absolute_difference_as_percent_of_the_mean_size": 1.2, "mean_absolute_difference_in_changes_between_members_as_percent_of_their_mean_size": 3.7}, "CCSD(T) against ωB97M-V": {"on_each_member's_sign": {"agree": 5, "disagree": 0}, "on_each_pair's_order": {"agree": 10, "disagree": 0}, "mean_difference": 0.056, "mean_absolute_difference_as_percent_of_the_mean_size": 2.4, "mean_absolute_difference_in_changes_between_members_as_percent_of_their_mean_size": 5.7}}}]}